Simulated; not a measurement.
{"material": "Er₅Ga₃ on GaP(001)", "family": "metallic compounds on III–V and II–VI semiconductors", "design": {"semiconductor": "GaP", "face": "(001)", "contact": "Er5Ga3"}, "name": "Er₅Ga₃ on GaP(001)", "semiconductor": "GaP", "semiconductor_face": "(001)", "contact": "Er5Ga3", "contact_structure": "relaxed from COD 1525047", "contact_space_group": "P6_3/mcm", "spin": "none, so any magnetic order is left out", "terminating_element": null, "segregated_element": null, "method": "Periodic cells of alternating semiconductor and contact, each with two interfaces and its own orientation of the contact, which takes the strain. The learned potential PET-MAD chose each cell's endings and arrangement. Our DFT code then relaxed all but the semiconductor's middle in r²SCAN (PAW, 480 eV). A barrier joins r²SCAN's Fermi level to the bulk's HSE06 band edges through the electrostatic potential in that middle, with spin–orbit coupling in the valence edge. It and the interface energy are means of the cell's two interfaces. The interface energy is against the bulk semiconductor and the strained contact, whose strain energy is the learned potential's, at the chemical potentials given, which are in the middle of any range that is left free, and against the pure element for any added atoms. That with no reservoir has each cell at the potentials that favour it least, of those that the two crystals allow. A relaxation has settled once its forces are under 0.12 eV/Å and the next step promises under 0.03 eV, or once they are under 0.35 eV/Å and two steps have gained under 0.03 eV.", "check_against_measurements": {"summary": "This method failed its comparison with measurements on such contacts. Against 47 published barriers of cleanly laid contacts on III–V crystals, nearly all pure metals and two on an antimony-covered face, it was 0.30 eV off (root mean square), and 0.19 eV too low on average. The difference between two contacts on one crystal was 0.22 eV off, which is worse than the 0.17 eV of predicting none, though the difference between two semiconductors under one metal did beat that. These compounds, the ordered alloys and interface energies are unchecked. So these values are this method's, and aren't known to be a real contact's.", "properties": {}}, "notes": ["the 4f electrons of Er are held in the core, as for a trivalent atom", "every interface is clean and at 0 K; the search lets the outer 3 to 4 Å of each crystal mix, which for a reactive metal can take up most or all of the contact, as that may be only 11 Å thick", "the search is short and can miss the lowest arrangement, and the barriers have no image lowering or band bending", "the k-mesh is shifted to leave out the zone's centre, so states at a band's very edge aren't sampled; a negative barrier means that the Fermi level lies in the band, and its size is rough", "VASP supplied the band edges' small steps from the k-mesh to the true extrema, and the spin–orbit shift", "the learned potential was given Y in place of Er"], "caution": "Some of these results are doubtful; see the notes after them.", "electron_barrier_eV": 0.73, "hole_barrier_eV": 1.5, "hse06_band_gap_eV": 2.23, "interface_energy_J_per_m2": -0.98, "interface_energy_with_no_reservoir_J_per_m2": -0.46, "values_are": "means over the cells", "cells_without_a_result": 0, "barrier_standard_error_eV": 0.14, "barrier_standard_error_is": "from the 0.14 eV by which such a contact's cells usually scatter", "chemical_potentials_against_the_elements_eV": {"Ga": -0.53, "P": -0.53, "Er": -0.61}, "cells": [{"contact_face": "(11-21)", "contact_strains_percent": [4.9, 0.1], "area_angstrom2": 118.8, "formula": "Er38Ga92P84", "electron_barrier_eV": 0.73, "hole_barrier_eV": 1.5, "interface_energy_J_per_m2": -0.98, "k_mesh": [4, 4, 1], "largest_force_eV_per_angstrom": 0.07, "relaxation_settled": true, "thickest_mixed_layer_angstrom": 2.7, "contact_atoms": 58, "contact_atoms_over_3.6_angstrom_from_the_semiconductors": 15, "structure_from_the_learned_potential": {"lattice_angstrom": [[7.707, 7.707, 0.0], [-7.707, 7.707, 0.0], [1.828, -3.592, 38.631]], "species": ["Ga", "Er", "Ga", "Ga", "Ga", "P", "Ga", "P", "Er", "Ga", "P", "Er", "Er", "Er", "Er", "Er", "Er", "Er", "Er", "P", "P", "P", "P", "P", "P", "P", "Ga", "Ga", "Ga", "Ga", "Ga", "Ga", "Ga", "Ga", "P", "P", "P", "P", "P", "P", "P", "P", "Ga", "Ga", "Ga", "Ga", "Ga", "Ga", "Ga", "Ga", "P", "P", "P", "P", "P", "P", "P", "P", "Ga", "Ga", "Ga", "Ga", "Ga", "Ga", "Ga", "Ga", "P", "P", "P", "P", "P", "P", "P", "P", "Ga", "Ga", "Ga", "Ga", "Ga", "Ga", "Ga", "Ga", "P", "P", "P", "P", "P", "P", "P", "P", "Ga", "Ga", "Ga", "Ga", "Ga", "Ga", "Ga", "Ga", "P", "P", "P", "P", "P", "P", "P", "P", "Ga", "Ga", "Ga", "Ga", "Ga", "Ga", "Ga", "Ga", "P", "P", "P", "P", "P", "P", "P", "P", "Ga", "Ga", "Ga", "Ga", "Ga", "Ga", "Ga", "Ga", "P", "P", "P", "P", "P", "P", "P", "P", "Ga", "Ga", "Ga", "Ga", "Ga", "Ga", "Ga", "Ga", "P", "P", "P", "P", "P", "P", "P", "P", "Ga", "Ga", "Ga", "Ga", "Ga", "Ga", "Ga", "Ga", "P", "P", "P", "P", "P", "P", "P", "Er", "Er", "Er", "Er", "Er", "Er", "Er", "Er", "P", "Ga", "P", "Er", "Ga", "P", "Ga", "Ga", "Er", "Ga", "Ga", "Ga", "Er", "Er", "Er", "Er", "Er", "Er", "Er", "Er", "Ga", "Ga", "Er", "Ga", "Ga", "Er", "Ga", "Ga", "Er", "Er", "Er", "Er", "Er", "Er", "Er", "Er", "Ga"], "cartesian_positions_angstrom": [[-2.511, 2.597, -16.814], [-1.062, 5.177, -16.935], [5.37, 5.501, -16.718], [1.887, 7.724, -16.071], [1.214, 3.609, -15.847], [1.921, 13.358, -16.497], [6.743, 8.136, -16.35], [-4.119, 11.452, -16.053], [-5.75, 8.266, -16.076], [-2.592, 7.76, -16.045], [-2.151, 3.818, -14.791], [-0.212, 13.408, -14.583], [-0.256, 9.471, -14.484], [3.689, 5.778, -14.217], [3.692, 9.635, -13.993], [-4.127, 5.667, -14.223], [-0.232, 2.054, -13.805], [-3.895, 9.744, -13.88], [-0.119, 5.724, -13.795], [1.542, 11.443, -13.615], [5.648, 7.705, -13.098], [1.802, 7.696, -13.125], [-2.034, 7.62, -13.09], [-5.881, 7.699, -13.162], [-1.996, 11.589, -13.094], [1.858, 3.898, -12.931], [-3.202, 3.909, -11.81], [-0.008, 11.522, -11.733], [7.626, 7.629, -11.585], [-3.903, 7.656, -11.522], [3.841, 7.71, -11.471], [-0.253, 3.882, -11.438], [-0.08, 7.73, -11.49], [-3.889, 11.629, -11.478], [-3.832, 5.714, -10.246], [0.024, 13.413, -10.283], [0.015, 5.805, -10.122], [-3.865, 9.629, -10.222], [3.858, 9.723, -10.286], [-0.004, 1.876, -10.216], [3.851, 5.804, -10.134], [0.003, 9.681, -10.243], [-1.95, 5.813, -8.813], [-5.76, 5.757, -8.878], [5.753, 9.608, -8.861], [-1.874, 13.482, -8.838], [1.934, 5.794, -8.765], [-5.784, 9.616, -8.838], [-1.916, 9.641, -8.848], [1.953, 9.659, -8.878], [-1.939, 3.845, -7.512], [1.916, 3.834, -7.48], [-1.93, 7.73, -7.477], [-5.776, 7.681, -7.508], [-1.927, 11.559, -7.494], [1.925, 11.562, -7.5], [5.793, 7.7, -7.493], [1.938, 7.746, -7.483], [7.716, 7.708, -6.12], [-0.02, 3.852, -6.119], [-3.852, 3.853, -6.123], [-3.857, 7.711, -6.115], [-3.854, 11.56, -6.115], [3.866, 7.709, -6.115], [0.004, 7.716, -6.115], [0.003, 11.56, -6.119], [0.0, 1.927, -4.769], [0.0, 5.781, -4.769], [-3.854, 5.781, -4.769], [-3.854, 9.634, -4.769], [3.854, 5.781, -4.769], [3.854, 9.634, -4.769], [0.0, 9.634, -4.769], [0.0, 13.488, -4.769], [1.927, 13.488, -3.406], [1.927, 1.927, -3.406], [-1.927, 1.927, -3.406], [-1.927, 5.781, -3.406], [-1.927, 9.634, -3.406], [5.781, 5.781, -3.406], [1.927, 5.781, -3.406], [1.927, 9.634, -3.406], [-5.781, 7.708, -2.044], [1.927, 3.854, -2.044], [-1.927, 3.854, -2.044], [-1.927, 7.708, -2.044], [-1.927, 11.561, -2.044], [5.781, 7.708, -2.044], [1.927, 7.708, -2.044], [1.927, 11.561, -2.044], [-3.854, 3.854, -0.681], [-3.854, 7.708, -0.681], [7.708, 7.708, -0.681], [0.0, 3.854, -0.681], [0.0, 7.708, -0.681], [0.0, 11.561, -0.681], [-3.854, 11.561, -0.681], [3.854, 7.708, -0.681], [-3.854, 5.781, 0.681], [-3.854, 9.634, 0.681], [0.0, 1.927, 0.681], [0.0, 5.781, 0.681], [0.0, 9.634, 0.681], [0.0, 13.488, 0.681], [3.854, 5.781, 0.681], [3.854, 9.634, 0.681], [-1.927, 1.927, 2.044], [-1.927, 5.781, 2.044], [-5.781, 5.781, 2.044], [-5.781, 9.634, 2.044], [1.927, 5.781, 2.044], [1.927, 9.634, 2.044], [-1.927, 9.634, 2.044], [-1.927, 13.488, 2.044], [-1.927, 3.854, 3.406], [-1.927, 7.708, 3.406], [-5.781, 7.708, 3.406], [1.927, 3.854, 3.406], [1.927, 7.708, 3.406], [1.927, 11.561, 3.406], [-1.927, 11.561, 3.406], [5.781, 7.708, 3.406], [7.708, 7.708, 4.769], [0.0, 3.854, 4.769], [3.854, 11.561, 4.769], [-3.854, 7.708, 4.769], [-3.854, 11.561, 4.769], [3.854, 7.708, 4.769], [0.0, 7.708, 4.769], [0.0, 11.561, 4.769], [-0.013, 1.935, 6.145], [0.001, 5.776, 6.162], [-3.821, 5.782, 6.142], [-3.864, 9.637, 6.142], [3.848, 5.773, 6.146], [3.881, 9.633, 6.14], [-0.016, 9.625, 6.134], [-0.02, 13.49, 6.138], [1.932, 5.767, 7.504], [-1.945, 13.485, 7.506], [-5.796, 9.67, 7.477], [1.934, 9.616, 7.435], [-1.915, 1.927, 7.534], [1.937, 13.514, 7.427], [-1.942, 9.643, 7.485], [-1.912, 5.75, 7.535], [5.747, 7.688, 8.889], [2.018, 7.698, 8.86], [1.931, 3.854, 8.92], [-5.79, 7.73, 8.808], [-1.957, 11.546, 8.887], [1.931, 11.572, 8.739], [-1.956, 7.709, 8.893], [-1.945, 3.844, 8.956], [0.037, 3.785, 10.292], [3.88, 8.004, 10.376], [0.022, -0.025, 10.162], [3.855, 3.873, 10.297], [0.047, 11.58, 10.11], [0.057, 7.994, 10.019], [-3.945, 7.683, 10.211], [3.711, 11.341, 10.23], [3.874, 5.715, 11.837], [0.031, 13.436, 11.676], [0.006, 1.819, 11.782], [0.113, 9.646, 11.654], [-3.852, 9.594, 11.87], [-0.021, 5.535, 12.115], [-3.912, 5.816, 11.674], [-2.158, 3.617, 12.4], [2.064, 3.879, 13.022], [-1.902, 7.58, 12.504], [-1.785, 11.584, 12.885], [2.046, 11.511, 12.762], [1.958, 7.666, 12.705], [5.781, 7.664, 12.669], [-5.864, 7.487, 13.011], [3.927, 9.338, 14.056], [-0.672, 8.903, 14.982], [4.17, 4.313, 15.049], [-3.649, 9.372, 14.813], [0.896, 2.011, 14.98], [0.203, 11.246, 14.76], [-3.607, 6.581, 15.091], [-3.434, 3.999, 15.062], [-0.735, 5.246, 15.087], [1.652, 13.099, 15.454], [1.243, 7.238, 15.542], [7.249, 7.294, 15.369], [4.137, 6.927, 15.834], [-1.615, 2.161, 16.475], [-1.501, 11.449, 16.938], [2.096, 4.012, 16.927], [-1.906, 7.695, 17.324], [-5.737, 7.855, 17.107], [2.102, 9.973, 16.291], [-3.691, 4.857, 17.839], [1.086, 12.692, 18.025], [-0.614, 4.715, 18.18], [1.396, 7.181, 18.449], [4.004, 8.756, 18.389], [4.011, 5.576, 18.771], [6.594, 7.22, 18.722], [0.6, 2.163, 18.869], [-0.778, 9.285, 19.369], [-3.568, 9.412, 20.561], [-1.599, 12.044, 20.623], [-1.496, 6.324, 20.552], [-5.666, 6.384, 20.287], [-2.062, 2.778, 20.234], [1.927, 10.409, 20.066], [1.581, 4.659, 20.638], [3.988, 7.196, 21.433], [1.115, 7.643, 21.509]]}, "structure_relaxed_in_r2scan": {"lattice_angstrom": [[7.707, 7.707, 0.0], [-7.707, 7.707, 0.0], [1.734, -3.621, 38.23]], "species": ["Ga", "Er", "Ga", "Ga", "Ga", "P", "Ga", "P", "Er", "Ga", "P", "Er", "Er", "Er", "Er", "Er", "Er", "Er", "Er", "P", "P", "P", "P", "P", "P", "P", "Ga", "Ga", "Ga", "Ga", "Ga", "Ga", "Ga", "Ga", "P", "P", "P", "P", "P", "P", "P", "P", "Ga", "Ga", "Ga", "Ga", "Ga", "Ga", "Ga", "Ga", "P", "P", "P", "P", "P", "P", "P", "P", "Ga", "Ga", "Ga", "Ga", "Ga", "Ga", "Ga", "Ga", "P", "P", "P", "P", "P", "P", "P", "P", "Ga", "Ga", "Ga", "Ga", "Ga", "Ga", "Ga", "Ga", "P", "P", "P", "P", "P", "P", "P", "P", "Ga", "Ga", "Ga", "Ga", "Ga", "Ga", "Ga", "Ga", "P", "P", "P", "P", "P", "P", "P", "P", "Ga", "Ga", "Ga", "Ga", "Ga", "Ga", "Ga", "Ga", "P", "P", "P", "P", "P", "P", "P", "P", "Ga", "Ga", "Ga", "Ga", "Ga", "Ga", "Ga", "Ga", "P", "P", "P", "P", "P", "P", "P", "P", "Ga", "Ga", "Ga", "Ga", "Ga", "Ga", "Ga", "Ga", "P", "P", "P", "P", "P", "P", "P", "P", "Ga", "Ga", "Ga", "Ga", "Ga", "Ga", "Ga", "Ga", "P", "P", "P", "P", "P", "P", "P", "Er", "Er", "Er", "Er", "Er", "Er", "Er", "Er", "P", "Ga", "P", "Er", "Ga", "P", "Ga", "Ga", "Er", "Ga", "Ga", "Ga", "Er", "Er", "Er", "Er", "Er", "Er", "Er", "Er", "Ga", "Ga", "Er", "Ga", "Ga", "Er", "Ga", "Ga", "Er", "Er", "Er", "Er", "Er", "Er", "Er", "Er", "Ga"], "cartesian_positions_angstrom": [[-2.39, 2.556, -16.698], [-0.97, 5.191, -16.77], [5.46, 5.508, -16.629], [1.965, 7.695, -15.869], [1.214, 3.718, -15.698], [2.04, 13.398, -16.357], [6.845, 8.092, -16.283], [-4.198, 11.323, -15.995], [-5.68, 8.328, -16.028], [-2.5, 7.795, -15.867], [-2.158, 3.846, -14.732], [-0.131, 13.373, -14.527], [-0.168, 9.527, -14.354], [3.733, 5.704, -14.199], [3.774, 9.616, -14.042], [-4.098, 5.677, -14.143], [-0.201, 2.056, -13.835], [-3.887, 9.752, -13.817], [-0.067, 5.707, -13.697], [1.645, 11.459, -13.495], [5.673, 7.681, -13.136], [1.856, 7.694, -13.2], [-2.042, 7.632, -13.157], [-5.884, 7.716, -13.204], [-1.945, 11.583, -13.084], [1.897, 3.899, -12.892], [-3.39, 3.851, -11.737], [0.024, 11.536, -11.703], [7.615, 7.648, -11.624], [-3.954, 7.649, -11.581], [3.846, 7.722, -11.553], [-0.376, 3.85, -11.504], [-0.072, 7.746, -11.549], [-3.85, 11.636, -11.488], [-3.867, 5.732, -10.244], [0.015, 13.445, -10.277], [-0.017, 5.796, -10.187], [-3.864, 9.622, -10.249], [3.83, 9.678, -10.246], [-0.031, 1.883, -10.23], [3.843, 5.829, -10.167], [-0.002, 9.668, -10.237], [-1.959, 5.814, -8.846], [-5.779, 5.774, -8.88], [5.748, 9.598, -8.862], [-1.894, 13.493, -8.863], [1.901, 5.79, -8.826], [-5.804, 9.622, -8.881], [-1.932, 9.63, -8.872], [1.932, 9.638, -8.864], [-1.941, 3.849, -7.517], [1.913, 3.84, -7.505], [-1.933, 7.724, -7.484], [-5.783, 7.7, -7.508], [-1.936, 11.56, -7.511], [1.916, 11.564, -7.502], [5.788, 7.696, -7.483], [1.921, 7.721, -7.484], [7.715, 7.709, -6.129], [-0.018, 3.851, -6.139], [-3.858, 3.853, -6.139], [-3.864, 7.709, -6.131], [-3.863, 11.56, -6.138], [3.853, 7.706, -6.129], [-0.003, 7.71, -6.125], [-0.007, 11.56, -6.136], [0.0, 1.927, -4.769], [0.0, 5.781, -4.769], [-3.854, 5.781, -4.769], [-3.854, 9.634, -4.769], [3.854, 5.781, -4.769], [3.854, 9.634, -4.769], [0.0, 9.634, -4.769], [0.0, 13.488, -4.769], [1.927, 13.488, -3.406], [1.927, 1.927, -3.406], [-1.927, 1.927, -3.406], [-1.927, 5.781, -3.406], [-1.927, 9.634, -3.406], [5.781, 5.781, -3.406], [1.927, 5.781, -3.406], [1.927, 9.634, -3.406], [-5.781, 7.708, -2.044], [1.927, 3.854, -2.044], [-1.927, 3.854, -2.044], [-1.927, 7.708, -2.044], [-1.927, 11.561, -2.044], [5.781, 7.708, -2.044], [1.927, 7.708, -2.044], [1.927, 11.561, -2.044], [-3.854, 3.854, -0.681], [-3.854, 7.708, -0.681], [7.708, 7.708, -0.681], [0.0, 3.854, -0.681], [0.0, 7.708, -0.681], [0.0, 11.561, -0.681], [-3.854, 11.561, -0.681], [3.854, 7.708, -0.681], [-3.854, 5.781, 0.681], [-3.854, 9.634, 0.681], [0.0, 1.927, 0.681], [0.0, 5.781, 0.681], [0.0, 9.634, 0.681], [0.0, 13.488, 0.681], [3.854, 5.781, 0.681], [3.854, 9.634, 0.681], [-1.927, 1.927, 2.044], [-1.927, 5.781, 2.044], [-5.781, 5.781, 2.044], [-5.781, 9.634, 2.044], [1.927, 5.781, 2.044], [1.927, 9.634, 2.044], [-1.927, 9.634, 2.044], [-1.927, 13.488, 2.044], [-1.927, 3.854, 3.406], [-1.927, 7.708, 3.406], [-5.781, 7.708, 3.406], [1.927, 3.854, 3.406], [1.927, 7.708, 3.406], [1.927, 11.561, 3.406], [-1.927, 11.561, 3.406], [5.781, 7.708, 3.406], [7.708, 7.708, 4.769], [0.0, 3.854, 4.769], [3.854, 11.561, 4.769], [-3.854, 7.708, 4.769], [-3.854, 11.561, 4.769], [3.854, 7.708, 4.769], [0.0, 7.708, 4.769], [0.0, 11.561, 4.769], [-0.011, 1.936, 6.143], [0.007, 5.78, 6.155], [-3.812, 5.787, 6.136], [-3.863, 9.642, 6.142], [3.85, 5.775, 6.137], [3.882, 9.64, 6.136], [-0.02, 9.632, 6.132], [-0.02, 13.492, 6.129], [1.94, 5.795, 7.522], [-1.948, 13.494, 7.518], [-5.796, 9.679, 7.499], [1.928, 9.63, 7.451], [-1.911, 1.943, 7.552], [1.942, 13.516, 7.428], [-1.941, 9.639, 7.519], [-1.903, 5.778, 7.562], [5.744, 7.696, 8.894], [2.006, 7.735, 8.85], [1.926, 3.868, 8.933], [-5.788, 7.726, 8.813], [-1.95, 11.561, 8.9], [1.939, 11.594, 8.746], [-1.917, 7.734, 8.913], [-1.926, 3.863, 8.965], [0.038, 3.804, 10.354], [3.861, 8.022, 10.378], [0.012, -0.042, 10.167], [3.849, 3.874, 10.316], [0.06, 11.582, 10.127], [0.098, 7.768, 10.199], [-3.919, 7.654, 10.2], [3.733, 11.389, 10.236], [3.869, 5.664, 11.893], [0.035, 13.463, 11.698], [-0.029, 1.783, 11.75], [0.141, 9.744, 11.639], [-3.846, 9.57, 11.886], [-0.031, 5.359, 12.316], [-3.882, 5.839, 11.688], [-2.184, 3.554, 12.424], [2.1, 3.821, 13.016], [-1.797, 7.618, 12.403], [-1.767, 11.549, 12.859], [2.034, 11.548, 12.714], [1.918, 7.634, 12.64], [5.745, 7.637, 12.642], [-5.857, 7.531, 12.958], [3.909, 9.279, 13.999], [-0.727, 9.011, 14.867], [4.155, 4.276, 14.999], [-3.632, 9.356, 14.734], [0.85, 1.998, 15.027], [0.225, 11.302, 14.712], [-3.581, 6.577, 14.934], [-3.478, 4.024, 14.978], [-0.716, 5.167, 15.024], [1.724, 13.127, 15.347], [1.119, 7.283, 15.438], [7.238, 7.321, 15.296], [4.02, 6.933, 15.686], [-1.749, 2.157, 16.372], [-1.547, 11.377, 16.808], [2.158, 3.965, 16.884], [-1.921, 7.679, 17.122], [-5.653, 7.778, 16.984], [2.086, 9.987, 16.205], [-3.696, 4.873, 17.766], [1.03, 12.675, 17.892], [-0.577, 4.659, 18.007], [1.335, 7.159, 18.292], [3.987, 8.654, 18.268], [3.992, 5.624, 18.596], [6.596, 7.177, 18.483], [0.666, 2.074, 18.663], [-0.772, 9.311, 19.088], [-3.594, 9.304, 20.202], [-1.702, 12.011, 20.416], [-1.444, 6.331, 20.263], [-5.688, 6.434, 20.093], [-2.023, 2.754, 20.017], [1.969, 10.37, 19.875], [1.567, 4.666, 20.458], [3.996, 7.198, 21.188], [1.112, 7.543, 21.322]]}}], "notes_on_the_results": {"known_limit": "Where our DFT code holds a lanthanide's 4f shell in the core, it uses pslibrary's PAW files with an added f projector. That projector was set by agreement with VASP, so a repeat in VASP isn't wholly independent. ", "notes": ["in its cell the two crystals have mixed, so the interface isn't abrupt: the barrier there is that of the mixed layer found, and not of the contact's own crystal and face, and the interface energy includes the heat of that reaction, as far as this thin cell and short search let it go", "the search could add or remove atoms at the chemical potentials given, as if from a reservoir, and the interface energy includes what that gained; had the two crystals been their only source, with pure elements left over, the same cells would give −0.46 J/m², or less if those elements reacted in turn", "the learned potential has this contact's own cell up to 4% from r²SCAN's, so its choice of cells, and the strain energy that the interface energy rests on, are less sure"]}, "run_times": ["structure search with the learned potential PET-MAD (214 atoms): 924 s on 16 vCPUs (AMD EPYC).", "r²SCAN relaxation in our DFT code (214 atoms): 588 s on 60 vCPUs (Intel Xeon).", "r²SCAN single point in our DFT code (214 atoms): 1,361 s on 60 vCPUs (AMD EPYC)."]}